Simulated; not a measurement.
{"formula": "Ni2RuZnC", "space_group": "P4/mmm", "property": "Bader charges", "method": {"name": "r²SCAN, with Bader's analysis of the density", "program": "our DFT code", "known_error": "In our tests on over 100 crystals, our DFT code's and VASP's mean charges of an element differed by 0.01 e in the median, and by about 0.3 e at most, in perchlorates, where our DFT code's match a calculation with all the electrons."}, "notes": ["A Bader charge is not an oxidation state: in a salt it's usually smaller, and in an alloy it also counts how the atoms share the space.", "Our own script averages the atoms' charges, and gives any maximum of the density on a bond between two like atoms of a non-metal or metalloid to those atoms.", "Electrons between the atoms, as in an electride, count as an atom's unless the density has a maximum there."], "values": {"mean_charges_e": {"Ni": 0.26, "Ru": 0.12, "Zn": 0.39, "C": -1.03}, "mean_basin_volumes_Å3": {"Ni": 10.8, "Ru": 14.8, "Zn": 11.9, "C": 7.6}}, "structure": {"cell": {"a": 3.757, "c": 3.952}, "sites": [["Ni", "2e", 0, 0.5, 0.5], ["Ru", "1a", 0, 0, 0], ["Zn", "1c", 0.5, 0.5, 0], ["C", "1b", 0, 0, 0.5]], "relaxed_in": "r²SCAN", "starting_structure": "a calculated one from the Alexandria database"}, "ground_state": {"method": "r²SCAN", "program": "our DFT code", "energy_above_hull_meV_per_atom": 93, "magnetic_order": "none"}, "run_times": {"this_property": ["Our DFT code, r²SCAN single point with Bader charges (5 atoms, 1,568 k-points): 35 s on 4 vCPUs (Intel Xeon)."]}}